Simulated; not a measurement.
{"formula": "RaPdPoO6", "space_group": "P312", "property": "spin–orbit splittings at the band edges", "method": {"name": "r²SCAN with spin–orbit coupling", "program": "dft", "known_error": "In our tests on 11 semiconductors with no atom heavier than tellurium, r²SCAN's split-off energies were typically 5% under the measured ones (in Carrier and Wei, arXiv:cond-mat/0403409), while its gaps are usually too narrow, and its spin splittings have had only one test against measurement (Sakano et al., arXiv:1205.3005)."}, "notes": ["The bands, and so the gap, were made self-consistent with spin–orbit coupling, with no atom moved.", "Coordinates of k are in the reciprocal axes of the conventional cell.", "The remaining notes are on the crystal's structure and ground state.", "Nearly all the compounds of Po and Ra from which the hull is built are copies of like elements' compounds, so a missing competing phase is likelier than usual.", "In our tests on compounds of Rh, Ir, Pd, Pt or Au with oxygen or a halogen, the gap in r²SCAN was typically 30 to 50% narrower than HSE06's, which may itself be too wide."], "structure": {"cell": {"a": 5.367, "c": 6.031}, "sites": [["Ra", "1a", 0, 0, 0], ["Pd", "1d", "1/3", "2/3", 0.5], ["Po", "1f", "2/3", "1/3", 0.5], ["O", "6l", 0.0098, 0.3801, 0.6881]], "relaxed_in": "r²SCAN", "starting_structure": "a guess, made by putting other elements into another crystal's structure, with its cell estimated from like compounds, by learned potentials and a fit to DFT's volumes"}, "values": {"r²SCAN_gap_without_the_coupling_eV": 1.83, "r²SCAN_gap_with_the_coupling_eV": 1.79, "valence_top_at": "near k = (0.67, −0.33, 0.01)", "conduction_bottom_at": "near k = (0.33, 0.33, 0.09)", "valence_spin_splitting_meV": 92, "conduction_spin_splitting_meV": 57}, "ground_state": {"method": "r²SCAN", "program": "dft", "energy_above_hull_meV_per_atom": 5, "magnetic_order": "none"}, "notes_on_the_results": {"notes": ["Without the coupling, neither edge is a threefold level that lies clear of the other bands, so no split-off energy is given.", "Spins at the valence edge: the band's two branches lie 92 meV apart, with their spins along [0 0 1]. The edge is a valley away from the k-points at which time reversal makes them meet, so it has no linear coefficient. Of such points the band comes nearest to the edge at M, 36 meV lower, near which its branches part by 2αk, with α of 0.15 eV Å roughly along [0 3 1] and next to nothing across it.", "Spins at the conduction edge: the band's two branches lie 57 meV apart, with their spins along [0 0 1]. The edge is a valley away from the k-points at which time reversal makes them meet, so it has no linear coefficient."]}, "run_times": {"this_property": ["r²SCAN+SOC single point with band energies (9 atoms, 81 k-points, with a search for the band edges over many further k-points): 84 s on 16 vCPUs (Intel Xeon)."]}}